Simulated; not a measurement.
{"formula": "Ba3GeO5", "space_group": "P4/ncc", "property": "phonon spectrum", "method": {"name": "harmonic phonons by finite displacements in r²SCAN", "program": "The DFT code for the forces and phonopy 4.13 for the interpolation, with our own scripts for the force constants and sums", "known_error": "In our tests of r²SCAN on insulators without moments, the highest optical frequency at Γ, without any longitudinal shift, was typically 1.3% from the measured one (91 crystals) and the entropy at 298 K 1.2% (62), with nine in ten within about 6 and 4%, but one soft polar mode was 30% too low."}, "notes": ["The force constants are from frozen waves at 6 distinct wavevectors, on a superlattice that is at least 14 Å across.", "The LO–TO splitting is from Born charges and ε∞ found by perturbation theory with r²SCAN.", "The sums over the modes are given whether or not the crystal survives to each temperature, and leave out anharmonicity and thermal expansion.", "An instability between the calculated wavevectors could be missed, as could a weak one to a uniform strain.", "The Debye temperature is that of a Debye spectrum with the same mean frequency, and can lie far from the usual one, which rests on the sound waves.", "The dispersion's lines are in the reciprocal axes of the conventional cell, and run from Γ up to the wave that doubles the primitive cell. A point with * is interpolated, which is least sure for the lowest branches, and can make a real mode imaginary. At ζ = 0 the longitudinal modes have their shift for that direction. Only the lowest and the highest modes are listed, and … stands for the rest.", "The remaining notes are on the crystal's structure and ground state.", "The gap in r²SCAN is typically 20 to 30% too narrow, by our tests."], "structure": {"origin_choice": 2, "cell": {"a": 7.339, "c": 11.675}, "sites": [["Ba", "4c", 0.25, 0.25, -0.0009], ["Ba", "8f", 0.066, 0.934, 0.25], ["Ge", "4b", 0.75, 0.25, 0], ["O", "4c", 0.25, 0.25, 0.2752], ["O", "16g", 0.0985, 0.6356, 0.4074]], "relaxed_in": "r²SCAN", "starting_structure": "a calculated one from the Materials Project"}, "values": {"has_imaginary_modes": false, "highest_frequency_cm-1": 769, "optical_frequencies_at_gamma_cm-1": [52, 52, 55, 57, 57, 64, 65, 67, 67, 70, 70, 72, 72, 72, 77, 85, 85, 90, 95, 96, 96, 100, 106, 110, 110, 110, 110, 112, 112, 113, 113, 119, 122, 126, 126, 126, 129, 129, 131, 134, 134, 136, 137, 137, 138, 138, 143, 156, 158, 164, 174, 174, 177, 177, 177, 180, 181, 194, 227, 227, 228, 229, 229, 231, 263, 263, 278, 285, 298, 298, 301, 311, 314, 314, 331, 331, 349, 353, 356, 356, 357, 360, 362, 362, 375, 375, 378, 381, 393, 689, 689, 693, 693, 705, 705, 713, 713, 714, 714, 719, 747, 748, 750, 756, 768], "frequencies_at_zone_boundary_cm-1": {"Z": [38, 38, 38, 38, 57, 57, 61, 61, 61, 61, 65, 65, 68, 68, 72, 72, 72, 72, 90, 90, 90, 90, 92, 92, 95, 95, 111, 111, 111, 111, 115, 115, 120, 120, 120, 120, 120, 120, 128, 128, 130, 130, 130, 130, 139, 139, 139, 139, 139, 139, 163, 163, 176, 176, 176, 176, 177, 177, 189, 189, 228, 228, 228, 228, 229, 229, 263, 263, 275, 275, 292, 292, 304, 304, 304, 304, 334, 334, 343, 343, 343, 343, 366, 366, 371, 371, 371, 371, 371, 371, 399, 399, 691, 691, 691, 691, 709, 709, 709, 709, 716, 716, 748, 748, 752, 752, 769, 769], "M": [43, 43, 52, 52, 63, 63, 64, 64, 72, 72, 75, 75, 78, 78, 80, 80, 80, 80, 84, 84, 89, 89, 102, 102, 108, 108, 109, 109, 110, 110, 111, 111, 114, 114, 122, 122, 126, 126, 126, 126, 133, 133, 134, 134, 138, 138, 143, 143, 162, 162, 164, 164, 164, 164, 168, 168, 181, 181, 196, 196, 205, 205, 208, 208, 244, 244, 257, 257, 273, 273, 274, 274, 298, 298, 301, 301, 307, 307, 331, 331, 341, 341, 356, 356, 368, 368, 394, 394, 396, 396, 409, 409, 689, 689, 697, 697, 708, 708, 714, 714, 727, 727, 730, 730, 748, 748, 757, 757], "R": [46, 46, 46, 46, 57, 57, 57, 57, 69, 69, 69, 69, 77, 77, 77, 77, 89, 89, 89, 89, 93, 93, 93, 93, 103, 103, 103, 103, 108, 108, 108, 108, 120, 120, 120, 120, 127, 127, 127, 127, 137, 137, 137, 137, 146, 146, 146, 146, 152, 152, 152, 152, 163, 163, 163, 163, 179, 179, 179, 179, 228, 228, 228, 228, 275, 275, 275, 275, 285, 285, 285, 285, 291, 291, 291, 291, 315, 315, 315, 315, 351, 351, 351, 351, 378, 378, 378, 378, 394, 394, 394, 394, 693, 693, 693, 693, 711, 711, 711, 711, 733, 733, 733, 733, 751, 751, 751, 751], "X": [47, 47, 52, 52, 52, 52, 61, 61, 67, 67, 71, 71, 75, 75, 80, 80, 89, 89, 89, 89, 96, 96, 99, 99, 100, 100, 104, 104, 106, 106, 107, 107, 112, 112, 124, 124, 125, 125, 126, 126, 137, 137, 138, 138, 143, 143, 146, 146, 152, 152, 152, 152, 161, 161, 162, 162, 176, 176, 186, 186, 209, 209, 238, 238, 267, 267, 278, 278, 282, 282, 286, 286, 290, 290, 297, 297, 303, 303, 340, 340, 347, 347, 358, 358, 359, 359, 382, 382, 394, 394, 398, 398, 692, 692, 694, 694, 709, 709, 714, 714, 728, 728, 738, 738, 749, 749, 754, 754], "A": [57, 57, 57, 57, 61, 61, 61, 61, 68, 68, 68, 68, 80, 80, 80, 80, 92, 92, 92, 92, 92, 92, 92, 92, 103, 103, 103, 103, 110, 110, 110, 110, 120, 120, 120, 120, 121, 121, 121, 121, 134, 134, 134, 134, 138, 138, 138, 138, 163, 163, 163, 163, 167, 167, 167, 167, 184, 184, 184, 184, 224, 224, 224, 224, 249, 249, 249, 249, 268, 268, 268, 268, 299, 299, 299, 299, 326, 326, 326, 326, 336, 336, 336, 336, 394, 394, 394, 394, 395, 395, 395, 395, 692, 692, 692, 692, 719, 719, 719, 719, 723, 723, 723, 723, 752, 752, 752, 752]}, "dispersion_cm-1": {"(ζ, 0, 0)": {"ζ = 0": [0, 0, 0, 52, 52, 55, 57, 57, 64, 65, 67, 67, 70, 70, 72, 72, 73, 77, 85, 85, 90, 95, "…", 747, 748, 750, 756, 768], "ζ = 1/4*": [26, 31, 42, 51, 52, 56, 60, 61, 64, 65, 66, 69, 72, 73, 73, "…", 748, 749, 752, 755, 758], "ζ = 1/2": [47, 47, 52, 52, 52, 52, 61, 61, 67, 67, 71, 71, 75, 75, 79, 79, 89, 89, 89, 89, 96, 96, 99, 99, 100, 100, 104, 104, 106, 106, "…", 714, 714, 728, 728, 738, 738, 749, 749, 754, 754]}, "(ζ, ζ, 0)": {"ζ = 0": [0, 0, 0, 52, 52, 55, 57, 57, 64, 65, 67, 67, 70, 70, 72, 72, 73, 77, 85, 85, 90, 95, "…", 747, 748, 750, 756, 768], "ζ = 1/4*": [39, 44, 48, 51, 53, 56, 60, 64, 64, 66, 68, 74, 74, 76, 79, "…", 746, 748, 749, 755, 758], "ζ = 1/2": [43, 43, 52, 52, 63, 63, 64, 64, 72, 72, 75, 75, 78, 78, 80, 80, 80, 80, 84, 84, 89, 89, 102, 102, 108, 108, 109, 109, 110, 110, "…", 714, 714, 727, 727, 730, 730, 748, 748, 757, 757]}, "(0, 0, ζ)": {"ζ = 0": [0, 0, 0, 52, 52, 55, 57, 57, 64, 65, 67, 67, 70, 70, 72, 72, 72, 77, 85, 85, 90, 95, 96, 96, "…", 748, 750, 756, 768, 769], "ζ = 1/4*": [20, 20, 31, 50, 50, 56, 56, 58, 65, 65, 65, 65, 70, 70, 72, 73, 73, 73, 87, 87, 91, 94, 94, "…", 749, 750, 755, 768, 769], "ζ = 1/2": [38, 38, 38, 38, 57, 57, 61, 61, 61, 61, 65, 65, 68, 68, 72, 72, 72, 72, 90, 90, 90, 90, 92, 92, 95, 95, 111, 111, 111, 111, 115, 115, 120, 120, 120, 120, 120, 120, 128, 128, 130, 130, 130, 130, "…", 709, 709, 709, 709, 716, 716, 748, 748, 752, 752, 769, 769]}}, "density_of_states": {"bin_width_cm-1": 40, "percent_of_modes": [1, 14, 18, 15, 8, 4, 5, 7, 6, 7, 1, 0, 0, 0, 0, 0, 0, 8, 7, 0]}, "mean_frequency_cm-1": 262, "mean_frequency_by_element_cm-1": {"Ba": 99, "Ge": 297, "O": 352}, "debye_temperature_of_the_mean_frequency_K": 502, "widest_gap_cm-1": 276, "branch_groups": [{"branches": 92, "range_cm-1": [0, 413], "kinetic_energy_percent": {"O": 50, "Ba": 39, "Ge": 11}}, {"branches": 4, "range_cm-1": [689, 697], "kinetic_energy_percent": {"O": 82, "Ge": 18}}, {"branches": 12, "range_cm-1": [705, 769], "kinetic_energy_percent": {"O": 88, "Ge": 12}}], "zero_point_energy_meV_per_atom": 48.6, "vibrational_free_energy_meV_per_atom": {"50 K": 48, "100 K": 44, "200 K": 28, "298 K": 2, "600 K": -117, "1000 K": -332}, "vibrational_entropy_J_per_K_mol_atoms": {"50 K": 3.6, "100 K": 10.4, "200 K": 21.4, "298 K": 29.4, "600 K": 45.1, "1000 K": 57.5}, "isochoric_heat_capacity_J_per_K_mol_atoms": {"50 K": 6.8, "100 K": 12.9, "200 K": 18.5, "298 K": 21.1, "600 K": 23.7, "1000 K": 24.5}, "isochoric_specific_heat_at_298_K_J_per_g_K": 0.336, "mean_on_site_force_constant_N_per_m": {"Ba": 97, "Ge": 583, "O": 163}, "rms_displacement_along_one_axis_at_298_K_Å": {"Ba": 0.095, "Ge": 0.077, "O": 0.12}, "rms_displacement_along_one_axis_at_0_K_Å": {"Ba": 0.038, "Ge": 0.037, "O": 0.068}, "rms_displacement_by_axis_at_298_K_Å": {"Ba": {"c": 0.096, "perpendicular to c": 0.094}, "Ge": {"c": 0.067, "perpendicular to c": 0.081}, "O": {"c": 0.115, "perpendicular to c": 0.123}}}, "ground_state": {"method": "r²SCAN", "program": "dft", "energy_above_hull_meV_per_atom": 0, "magnetic_order": "none"}, "notes_on_the_results": {"notes": ["The optical frequencies at Γ are without the shift of the longitudinal modes, which takes none above the highest.", "The zone's boundary is listed only where a wave doubles the cell. The softest mode there has 76% of its kinetic energy on Ba, 13% on O and 11% on Ge, and moves the atoms mostly perpendicular to c. Ba moves furthest."]}, "run_times": {"this_property": ["r²SCAN single point (36 atoms, 32 k-points): 61 s on 4 vCPUs (AMD EPYC).", "r²SCAN single point, 67 runs: from 25 s (36 atoms, 32 k-points) to 86 s (72 atoms, 16 k-points) on 16 vCPUs (AMD EPYC), summing to 56 min.", "r²SCAN DFPT permittivity and Born charges with their ground state (36 atoms, 18 k-points, further k-points of its own for the field's response): 46 s on 16 vCPUs (AMD EPYC).", "phonopy, phonon spectrum and thermal properties from given force constants (36 atoms): 5 s on 4 vCPUs (AMD EPYC).", "phonopy, phonon density of states from given force constants (36 atoms): 3 s on 4 vCPUs (AMD EPYC).", "phonopy, phonon dispersion from given force constants (36 atoms): 2 s on 4 vCPUs (AMD EPYC).", "Together these used 15 vCPU-hours."]}}